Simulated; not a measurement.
{"formula": "SrFe3Ge2", "space_group": "P6_3/mmc", "property": "optical response and colour of a metal", "method": {"name": "r²SCAN", "program": "dft", "known_error": "In our tests on 21 metals, its reflectance near 633 nm missed the measured one by 4 percentage points in the median, but by 19 to 28 in copper, TiN and AuAl₂, and in an earlier test by 38 in VN."}, "notes": ["The spectrum is that of independent particles, without local fields or spin–orbit coupling. The free electrons' damping isn't calculated, but taken as 0.1 eV. The transitions between bands are smeared by 0.1 eV, and their lifetimes, which would smooth peaks and dips, are left out.", "A reflectance is a flat surface's at normal incidence, and the colour is that of its mirror reflection in daylight. They and ε are means over polarisations. The film is free-standing and has that mean ε, and the sunlight is AM1.5G. The sphere is far smaller than the wavelength, and a value for a range is a mean over photon energy.", "These are the figures of the magnetic order that is given, and can change much with that order. The plasma energy and colour can be far off if the moments are false.", "The lowest plasmon is taken as the first energy at which ε₁ rises through zero with an ε₂ under 2, or under 5 if that zero is sharp. The strongest peak of energy loss can lie far higher. Over 8 eV ε₁ often grazes zero, so the plasmon can be many eV wide, and another zero could have counted. Its energy hasn't been tested against measurement.", "The remaining notes are on the crystal's structure and ground state.", "r²SCAN puts the magnetic metals Cr, Fe and Co too low in energy beside many of their compounds, so one that has been made can seem unstable, most of all where that element is among its competing phases.", "r²SCAN can give a metal moments that are too large, or that the real one lacks, and can choose the wrong order."], "caution": "The crystal's structure or ground state is in some doubt; see the notes after the results.", "values": {"unscreened_plasma_energy_of_free_electrons_eV": 4.25, "least_unscreened_plasma_energy_over_polarisations_eV": 1.48, "polarisation_of_plasmon_and_onset": "across c", "lowest_plasmon_eV": 14.86, "interband_onset_eV": null, "reflectance_percent": {"450 nm": 41, "550 nm": 45, "633 nm": 55, "650 nm": 56}, "permittivity_at_633_nm": {"ε1": -3.4, "ε2": 9.6}, "interband_ε2": {"0.5 eV": 49, "0.75 eV": 26, "1 eV": 20, "1.25 eV": 16, "1.5 eV": 20, "2 eV": 8.8, "3 eV": 8.5, "5 eV": 6.2}, "plasmonic_quality_−ε1/ε2_at_633_nm": 0.35, "colour_CIELAB": {"L*": 74, "a*": 5, "b*": 6, "C*": 8}, "sunlight_absorbed_by_an_opaque_piece_percent": 46, "daylight_through_a_10_nm_film_percent": 42, "width_of_hyperbolic_range_eV": 0.0, "absorption_of_a_small_sphere_in_water_um2_per_um3": {"400 to 700 nm": 23, "700 to 1350 nm": 6.3}, "mean_interband_ε2_from_800_to_2500_nm": 24}, "structure": {"cell": {"a": 4.072, "c": 14.808}, "sites": [["Sr", "2b", 0, 0, 0.25], ["Fe", "2a", 0, 0, 0], ["Fe", "4f", "1/3", "2/3", 0.0641], ["Ge", "4f", "1/3", "2/3", 0.6007]], "relaxed_in": "r²SCAN", "starting_structure": "a calculated one from the Alexandria database"}, "ground_state": {"method": "r²SCAN", "program": "dft", "energy_above_hull_meV_per_atom": 61, "magnetic_order": "antiferromagnetic", "kind_of_order_is_decided_in_this_method": false}, "notes_on_the_results": {"notes": ["The free electrons' plasma energy is 4.25 eV (5.1 across c and 1.5 along c). The plasmon is given for light polarised across c, where the crystal conducts best. That polarisation's ε₁ first rises through zero at 3.20 eV, but with an ε₂ of 7.3 that is too damped to count as a plasmon. The lowest zero that is sharp, or has little loss, is the plasmon at 14.86 eV.", "Up to 8 eV, the mean ε₂ of the transitions between bands has a local peak of 11 at 2.5 eV. For light polarised across c, the ε₂ of the transitions between bands is already over 1 at 0.3 eV, the lowest energy that is looked at, so no onset is given. A clear window, in which it stays under 1 just above the plasmon, is looked for only where the plasmon lies under 5 eV.", "At 633 nm, by axis, ε is −9.4 + 10i across c and 8.6 + 8.2i along c. Depending on the polarisation, it reflects 66% across c and 34% along c, a contrast of 33 points by the unrounded values.", "The absorption of a small sphere of it in water has no strong, clear peak between 0.5 and 5 eV, but rises to 60 μm² per μm³ by 5 eV. The sphere's plasmon needs ε₁ near −3.5 and a small ε₂.", "From 0.3 eV, the lowest energy that is looked at, to 3.19 eV, ε₁ is negative for one polarisation and positive for another, and that is the widest of several such stretches. But to count as hyperbolic it has to be larger in size than ε₂ in both, and no such range is 0.05 eV wide. Within that stretch it comes nearest at 1.96 eV, where ε is −9.3 + 10i across c and 8.6 + 8.2i along c.", "The remaining notes are on the crystal's structure and ground state.", "The magnetic order is undecided, since the lowest states are too close to rank with confidence."]}, "run_times": {"this_property": ["r²SCAN single point with independent-particle optics (12 atoms, 576 k-points, 193 bands, k·p interpolation between the k-points, spin-polarised): 1.9 min on 16 vCPUs (AMD EPYC)."]}}